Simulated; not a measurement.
{"formula": "CaRu2GeP", "space_group": "I4mm", "property": "surface energy and work function", "of": {"face": "(1 0 1)", "terminations": ["P, with Ru at 0.40 Å beneath it as cut", "Ge, with Ru at 0.50 Å beneath it as cut"]}, "method": {"name": "r²SCAN on a slab", "program": "dft", "known_error": "In our r²SCAN tests, work functions were 0.2 eV too low on average and up to 0.7 (37 faces of 16 crystals), and five elements' mean surface energies within 21% of measurement; compounds' are untested."}, "notes": ["The surface stress is rough: in our test on one face of a metal, it went from 0.8 to 1.9 N/m with the mesh and the thickness.", "The slab's two sides differ, so its energy and stress are their means, and any pair of numbers is in the order of the terminations.", "The slab is bare and stoichiometric. A learned potential (PET-OMat) chose its cut and starting positions, from which r²SCAN relaxed it, with its middle held. A reconstruction may have been missed, and no other thickness was tried."], "structure": {"cell": {"a": 4.141, "c": 9.885}, "sites": [["Ca", "2a", 0, 0, 0], ["Ru", "4b", 0, 0.5, 0.2431], ["Ge", "2a", 0, 0, 0.3731], ["P", "2a", 0, 0, 0.6397]], "relaxed_in": "r²SCAN", "starting_structure": "a calculated one from the Open Quantum Materials Database", "slab": {"atoms": 20, "thickness_A": 15.3, "surface_cell": {"a": 4.14, "b": 5.74, "gamma": 111.1}}}, "values": {"mean_surface_energy_J_per_m2": 1.75, "work_function_eV": [4.47, 4.65], "mean_tensile_surface_stress_averaged_over_directions_N_per_m": 1.2, "outer_atoms_move_out_from_slab_middle_A": [{"P": -0.07}, {"Ge": 0.04}]}, "ground_state": {"method": "r²SCAN", "program": "dft", "energy_above_hull_meV_per_atom": 0, "magnetic_order": "none"}, "notes_on_the_results": {"notes": ["The cut breaks 9.0 Ca–Ge (3.19 Å), 9.0 Ca–P (3.24 Å), 9.0 Ca–Ru (3.17 to 3.28 Å), 9.0 Ru–Ru (2.93 Å), 4.5 Ge–P (2.64 Å), 4.5 Ru–Ge (2.44 Å) and 4.5 Ru–P (2.31 Å) bonds per nm², for the two new faces together.", "Another cut of this face gives 1.87 J/m², as the mean of its two sides."]}, "run_times": {"this_property": ["The learned potential PET-OMat, first guess at the structure, which DFT may not use (5 atoms): 12 s on 4 vCPUs (AMD EPYC).", "The learned potential PET-OMat, screening and relaxations of candidate slabs, 3 runs (at most 112 atoms): from 43 s (1 face) to 1.9 min (12 faces) on 16 vCPUs, summing to 3.5 min.", "r²SCAN relaxation in a fixed cell, 5 runs (cell with vacuum): from 12 s (15 atoms, 81 k-points, 5 steps) to 62 s (30 atoms, 45 k-points, 5 steps) on 16 vCPUs, summing to 3.3 min.", "r²SCAN single point, 4 runs: from 19 s (5 atoms, 14×14×14 k-mesh) to 82 s (5 atoms, 2,548 k-points) on 4 vCPUs (AMD EPYC), summing to 3.5 min.", "r²SCAN single point, 5 runs: from 32 s (20 atoms, 196 k-points, cell with vacuum) to 1.9 min (30 atoms, 100 k-points, cell with vacuum) on 16 vCPUs, summing to 6.3 min.", "Together these used 3.7 vCPU-hours.", "These runs were for 5 cuts of its faces together."]}}